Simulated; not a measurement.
{"formula": "Sr2CoPdN", "space_group": "P4/mmm", "property": "relaxed structure and formation energy", "method": {"name": "r²SCAN", "program": "dft", "known_error": "On magnetic metals in our tests, it missed measured formation enthalpies by 0.08 eV per atom and volumes by 2% on average. Its competing phases and elements may have used any of our builds. Put on one zero, their energies agreed within 0.13 meV per atom in nine of ten, but about one magnetic run in fifty ended in another state."}, "notes": ["A learned potential took the relaxation's first steps, and DFT finished it. No distortion of lower symmetry was looked for, except any that an order of spins or orbitals brings, so the crystal may be unstable against one.", "The hull is built from a list of measured and predicted phases of these elements, in the same method. Most of those were relaxed by a learned potential and then loosely by DFT, which in a few left the potential's cell as it was.", "In our tests the cohesive energies of 22 transition metals missed by 0.4 eV per atom on average, and a compound carries its elements' errors in proportion.", "The states at the Fermi level are averaged over about 0.1 eV.", "Our list of phases has no other structure of this formula, so none was compared.", "r²SCAN can give a metal moments that are too large, or that the real one lacks, and can choose the wrong order."], "caution": "Some of these results are doubtful; see the notes after them.", "values": {"formation_energy_eV_per_atom": -0.56, "energy_above_hull_meV_per_atom": 39, "cohesive_energy_eV_per_atom": 4.0, "band_gap_eV": 0.0, "states_at_fermi_level_per_eV_per_atom": 0.16, "unenhanced_sommerfeld_coefficient_mJ_per_K2_per_mol_of_atoms": 0.37, "density_g_per_cm3": 5.75, "volume_Å3_per_atom": 20.47, "magnetic_order": "antiferromagnetic", "kind_of_order_is_decided_in_this_method": true, "net_moment_μB_per_formula_unit": 0.0, "dimensions_of_bonding": 3, "is_polar": false, "nearest_neighbours_Å": {"Co–N": 1.78, "Sr–N": 2.68, "Sr–Pd": 3.22}, "neighbours": {"Sr": "2 N at 2.68 Å (180° apart), 4 Co at 3.22 Å and 4 Pd at 3.22 Å", "Co": "2 N at 1.78 Å (180° apart) and 8 Sr at 3.22 Å", "Pd": "8 Sr at 3.22 Å and 2 Pd at 3.56 Å", "N": "2 Co at 1.78 Å (180° apart) and 4 Sr at 2.68 Å [NCo₂Sr₄ octahedron]"}, "shortest_distances_of_other_pairs_Å": {"Sr–Sr": 3.56, "Co–Co": 3.56, "Co–Pd": 3.79}, "lowest_mixture_of_other_formulas": [{"formula": "SrCoN", "space_group": "P4/mmm", "share_of_atoms": 0.6, "formation_energy_eV_per_atom": -0.595, "structure_is_from": "our own calculations"}, {"formula": "SrPd", "space_group": "Cmcm", "share_of_atoms": 0.4, "formation_energy_eV_per_atom": -0.606, "structure_is_from": "the Materials Project"}], "energy_above_that_mixture_meV_per_atom": 39}, "structure": {"cell": {"a": 5.36, "c": 3.562}, "sites": [["Sr", "2e", 0, 0.5, 0.5], ["Co", "1a", 0, 0, 0], ["Pd", "1c", 0.5, 0.5, 0], ["N", "1b", 0, 0, 0.5]], "relaxed_in": "r²SCAN", "before_relaxation": {"source": "a calculated one from the Alexandria database", "space_group": "P4/mmm", "cell": {"a": 5.422, "c": 3.525}, "sites": [["Sr", "2e", 0, 0.5, 0.5], ["Co", "1a", 0, 0, 0], ["Pd", "1c", 0.5, 0.5, 0], ["N", "1b", 0, 0, 0.5]]}}, "notes_on_the_results": {"notes": ["The formation energy is relative to fcc Sr (ferromagnetic in r²SCAN, unlike the real metal; the moments lower that metal by about 8 meV per Sr atom), ferromagnetic fcc Co (lower in r²SCAN than its usual form), fcc Pd (ferromagnetic in r²SCAN, unlike the real metal; the moments lower that metal by about 10 meV per Pd atom) and N₂ molecules.", "It has no gap, as the valence and conduction bands overlap, by at least 0.21 eV.", "Its bands, in r²SCAN, touch or overlap only slightly, and that functional can close a real gap."]}, "run_times": {"relaxation_and_ground_state": ["The learned potential PET-OMat, first guess at the structure, which DFT may not use (5 atoms): 10 s on 4 vCPUs (AMD EPYC).", "r²SCAN single point, 19 runs: from 6 s (5 atoms, 400 k-points, light settings) to 40 s (10 atoms, 216 k-points, spin-polarised, light settings) on 4 vCPUs (AMD EPYC), summing to 5.1 min.", "r²SCAN single point, 4 runs (spin-polarised): from 14 s (20 atoms, 100 k-points, light settings) to 22 s (20 atoms, 128 k-points, light settings) on 16 vCPUs (AMD EPYC), summing to 75 s.", "r²SCAN relaxation, 3 runs (5 atoms, 350 k-points, 5 steps): from 12 s to 23 s (spin-polarised) on 4 vCPUs (AMD EPYC), summing to 55 s.", "r²SCAN relaxation, 2 runs (spin-polarised, 5 steps): 13 s (10 atoms, 192 k-points) and 18 s (20 atoms, 100 k-points) on 16 vCPUs (AMD EPYC).", "r²SCAN single point with band energies, 2 runs (10 atoms, 504 k-points, spin-polarised): 20 s (bands at 185 k-points) and 23 s (bands at 29 k-points) on 16 vCPUs.", "Together these used 65 vCPU-minutes."]}}